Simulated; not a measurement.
{"film": "amorphous Ga₂O₃", "defect": "an oxygen vacancy", "method": "Plane-wave PAW DFT in VASP 6.6.1, with the potentials In_d, Ga_d_GW, Zn, O and H, at 450 eV, in a periodic amorphous cell of about 72 metal atoms, made self-consistent at the one k-point (¼, ¼, ¼). Each run begins with a rough one in PBEsol, which in a charged cell gives a BRMIX warning, as it starts from neutral atoms. Every run is a single point at a structure that r²SCAN relaxed in our DFT code, in a cell that a learned potential had quenched. A defect's structure is a minimum from a search about one site. It needn't be the lowest there, nor its charge the stable one. The cell has one defect for about 100 O, and a uniform background cancels any charge. Its O are matched to the perfect film's by the least movement, which also names any vacant site, and a distance from the defect is from the nearest of that site and its H. r²SCAN and LAK are meta-GGAs, and HSE06 is a screened hybrid. A shift is a core electron's binding energy, as XPS sees it, less its element's mean in the perfect cell. An initial-state shift has no hole, and is that of the depth of r²SCAN's 1s level, for the metals too. A shift with the hole comes from the cost in total energy of taking an electron from one atom's O 1s, In 3d, Ga 2p or Zn 2p shell and out of the cell, while the valence electrons relax, without spin, and the atoms and the other core electrons are held. That cost less the 1s level's depth is set against its mean over eight O, or two atoms of that metal, drawn at random from the perfect cell, and the difference is added to the initial-state shift. A defect's cell is aligned with the perfect one on the levels of the half of the atoms that lie furthest from the defect. The atoms described are any hydroxyl's O, the nearest metal to any H on metal and, where electrons are trapped, the nearby metal or pair of metals whose spheres gain most s electrons in r²SCAN. Beside an H, those must also match the metals that hold the electrons in our DFT code. If that leaves no O or no metal, the most changed one is added, which is that within 4 Å whose 1s level the defect moves most, up or down. In, Ga and Zn count as bonded to O within 2.65, 2.35 and 2.5 Å, and to H within 2.45, 2.2 and 2.25, and H to O within 1.3.", "film's_making": "The film is modelled by 8 cubic, periodic and stoichiometric cells of 180 atoms, with no surface and no hydrogen of their own. A learned potential cooled each from a melt, at 10 K/ps from 1,900 to 700 K, at no pressure. r²SCAN relaxed the cells to zero pressure, though a cube keeps a shear stress of about 1 GPa, and aged them: it put a vacancy (neutral, and +2) or a proton at each O, or a hydride beside each metal atom, relaxed, undid that and relaxed again, and kept any form that was over 0.04 eV lower with no O–O or metal–metal bond. A wider search can still find lower ones. A sputtered or ALD film isn't made so, and its structure may differ.", "known_errors": "An initial-state shift can have the wrong sign beside a defect: in our first 450 or so defects, r²SCAN's hole added 0.4 to 1.0 eV at a hydroxyl, and took 0.3 to 1.0 eV from a metal with trapped electrons, 0.2 ± 0.1 from a hydride's metal and 0.1 ± 0.2 from an O beside a vacancy. Beside a charged defect that was alone, with no free carriers, the shifts would be roughly 0.2 eV higher for each positive charge and lower for each negative one, which can be 100% of them, and that isn't added. The few drawn atoms leave the zero of the shifts with a hole unsure by about 0.04 eV, or 8% of a shift of 0.5 eV. In five defects' cells, a cutoff of 600 eV or four k-points moved r²SCAN's shifts by at most 0.01 eV, or 2% of their mean size. Between gases, such shifts were within about 5% of those of PySCF with all electrons, though each metal had only two or three gases. No larger cell was tried, and no second code has repeated a film.", "lab_check": "Against hydroxyls' measured O 1s shifts in eight crystalline hydroxides and oxyhydroxides, r²SCAN's were 14% (0.16 eV) off on average, mostly too small, which passes our bar of 25%. LAK's and HSE06's were 12% off. In amorphous InGaZnO₄, ZnGa₂O₄ and ZnAl₂O₄, seven separations of O 1s from a metal's line, less the same in that metal's own oxide, were 92% (0.23 eV) off in r²SCAN, which misses that bar, though the sources themselves scatter by 0.1 to 0.3 eV. The shifts of metal–metal bonds in GaSe and InSe had the right sign and were 33% too small, but are too few for a test. No shift at a vacancy or a hydride was checked.", "series": "XPS shifts: oxygen vacancies in amorphous Ga₂O₃", "cell": {"name": "cell 2, site 154", "atoms_with_no_defect": "Ga72 O108", "side_Å": 12.88, "film's_density_g/cm³": 5.26}, "charge": "0", "metals_about_the_vacant_site_in_the_perfect_film": "Ga3", "atoms_within_4_Å_of_the_defect_or_described_below,_by_their_numbers_in_this_cell,_xyz_in_Å": "the vacant site: 0.00 0.00 0.00; Ga 46: -0.01 0.40 1.20; Ga 16: -0.31 1.24 -1.15; O 92: -0.84 -1.34 1.45; O 120: -1.73 -0.35 -1.54; Ga 61: -2.09 -1.21 0.08; O 98: 1.71 1.04 1.75; O 154: 0.85 2.77 -0.67; O 100: -1.07 1.16 2.54; O 125: 0.64 0.95 -2.86; O 119: -1.96 2.24 -1.51; Ga 37: 1.90 2.62 0.82; O 87: -1.57 -2.81 -0.91; O 155: -3.30 0.42 0.82; O 111: 2.20 -1.59 2.41; Ga 59: -2.70 1.81 1.85; Ga 56: 3.00 -0.01 2.46; Ga 4: -3.06 0.74 -2.31; O 164: 0.48 3.32 2.00; Ga 26: -2.13 -2.10 -2.57; Ga 53: -1.33 -2.16 3.03; Ga 70: 0.58 -0.59 -3.87", "atoms": [{"line": "O 1s of atom 111", "is": "the most changed O within 4 Å", "neighbours_(and_how_many_O_each_metal_has)": "Ga at 1.78 Å (4 O), Ga at 1.78 Å (4 O)", "from_the_defect_Å": 3.63, "in_the_perfect_film": "Ga at 1.85 Å (4 O), Ga at 1.85 Å (4 O), Ga at 2.02 Å (5 O)", "moved_from_there_Å": 0.55, "initial-state_shift_in_r²SCAN_eV": -0.95, "of_which_the_change_from_the_perfect_film_eV": -1.2, "shift_with_the_hole_eV": {"r²SCAN": -0.9, "LAK": -0.89, "HSE06": -0.94}}, {"line": "Ga 2p of atom 46", "is": "a metal with a share of the trapped electrons", "neighbours": "O at 1.87, 1.91 and 1.95 Å; nearest metal Ga at 2.52 Å", "from_the_defect_Å": 1.26, "in_the_perfect_film": "O at 1.85, 1.89, 1.92, 1.92 and 2.02 Å; nearest metal Ga at 2.83 Å", "moved_from_there_Å": 0.84, "s_electrons_gained_in_r²SCAN": 0.16, "initial-state_shift_in_r²SCAN_eV": 0.14, "of_which_the_change_from_the_perfect_film_eV": 0.29, "shift_with_the_hole_eV": {"r²SCAN": -0.26, "LAK": -0.29, "HSE06": -0.28}}, {"line": "Ga 2p of atom 16", "is": "a metal with a share of the trapped electrons", "neighbours": "O at 1.96, 1.97, 1.98 and 2.17 Å; nearest metal Ga at 2.52 Å", "from_the_defect_Å": 1.72, "in_the_perfect_film": "O at 1.85, 1.92, 1.92, 1.93 and 2.15 Å; nearest metal Ga at 2.97 Å", "moved_from_there_Å": 0.22, "s_electrons_gained_in_r²SCAN": 0.09, "initial-state_shift_in_r²SCAN_eV": 0.07, "of_which_the_change_from_the_perfect_film_eV": 0.17, "shift_with_the_hole_eV": {"r²SCAN": -0.36, "LAK": -0.37, "HSE06": -0.39}}], "other_atoms_within_4_Å": {"columns": "the atom (and its neighbours), its distance from the defect in Å, its initial-state shift in r²SCAN, and the change in that from the perfect film, in eV", "rows": ["O 92 (Ga3) 2.15 0.51 0.66", "O 120 (Ga4) 2.34 0.19 0.38", "Ga 61 (5 O) 2.41 0.19 0.37", "O 98 (Ga3) 2.66 0.35 0.09", "O 154 (Ga3) 2.98 -0.22 -0.20", "O 100 (Ga3) 2.99 -0.42 -0.02", "O 125 (Ga3) 3.08 0.16 -0.07", "O 119 (Ga4) 3.33 -0.33 0.10", "Ga 37 (5 O) 3.34 -0.19 0.01", "O 87 (Ga3) 3.34 -0.27 -0.08", "O 155 (Ga3, was Ga2) 3.43 0.13 0.85", "Ga 59 (4 O) 3.74 -0.42 0.26", "Ga 56 (4 O) 3.88 -0.29 -0.47", "Ga 4 (5 O) 3.90 -0.05 0.20", "O 164 (Ga3) 3.91 -0.51 -0.05", "Ga 26 (5 O) 3.94 -0.07 0.10", "Ga 53 (4 O) 3.95 0.20 0.25", "Ga 70 (4 O) 3.96 0.20 -0.01"]}, "initial-state_shifts_in_r²SCAN_of_the_cell's_107_O": {"mean_change_from_the_perfect_film_of_the_11_within_4_Å_eV": 0.04, "greatest_eV": {"here": 0.84, "at_the_same_sites_in_the_perfect_film": 0.86}, "number_over_+0.8_eV": {"here": 1, "at_the_same_sites_in_the_perfect_film": 2}}, "mean_seconds_for_one_hole_on_16_vCPUs,_with_the_last_two_starting_from_r²SCAN's_orbitals": {"the start in PBEsol": 251, "r²SCAN": 336, "LAK": 330, "HSE06": 2348}, "run_times": ["r²SCAN ground state, with core levels and field gradients, in VASP, 2 runs (179 to 180 atoms): 473 to 594 s each on 16 vCPUs (AMD EPYC).", "single points with a core hole in r²SCAN, then LAK, then HSE06, in VASP, 3 runs (179 atoms): 2,999 to 3,403 s each on 16 vCPUs (AMD EPYC, Intel Xeon).", "LAK ground state, with core levels and field gradients, in VASP (179 atoms): 915 s on 16 vCPUs (AMD EPYC).", "HSE06 ground state, with core levels and field gradients, in VASP (179 atoms): 3,265 s on 16 vCPUs (Intel Xeon)."]}